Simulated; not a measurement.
{"formula": "Mg2GaSbN4", "space_group": "Pmn2_1", "property": "Pockels effect", "method": {"name": "r²SCAN perturbation theory for χ⁽²⁾, the Raman tensors, the Born charges and the vibrations at Γ, in a clamped cell at 0 K and at low optical frequency", "program": "The DFT code, with our own scripts for combining those by Veithen, Gonze and Ghosez's formula", "known_error": "In our tests on ten bulk crystals with gaps over 1.5 eV in r²SCAN, a main entry was typically 16% from the measured one and 0.6 to 1.3 times it, but three or four times off against films of AlN and GaN, and other entries were rougher."}, "notes": ["r is in Voigt's notation, with x, y and z along a, b and c. Symmetry gives the entries that aren't listed, and all change sign in the inverted crystal.", "Each largest value is over all polarisations of the light and directions of the field. The field's sense, which isn't given, is the one that makes r positive, and its parts' signs follow that.", "A field E changes the refractive index n by −n³rE/2.", "The values leave out spin–orbit coupling.", "The remaining notes are on the crystal's structure and ground state.", "The gap in r²SCAN is typically 20 to 30% too narrow, by our tests."], "values": {"largest_r_pm_per_V": 1.57, "largest_n3r_pm_per_V": 19.0, "largest_n3r_over_the_permittivity_along_the_field_pm_per_V": 1.93, "of_the_largest_r": {"light_polarised": "along c", "field": "along c", "electrons_part_pm_per_V": 0.01, "ions_part_pm_per_V": 1.56, "clamped_permittivity_along_the_field": 9.84, "vibrations_that_give_most": [{"frequency_cm-1": 670, "part_pm_per_V": 0.65, "kinetic_energy": "96% on N"}, {"frequency_cm-1": 475, "part_pm_per_V": 0.59, "kinetic_energy": "71% on N and 26% on Mg"}, {"frequency_cm-1": 538, "part_pm_per_V": 0.41, "kinetic_energy": "82% on N and 10% on Mg"}]}, "r_pm_per_V": {"r33": -1.57, "r13": 0.77, "r23": 0.63, "r51": 0.6, "r42": 0.2}, "electrons_parts_pm_per_V": {"r33": -0.01, "r13": 0.0, "r23": -0.35, "r51": 0.0, "r42": -0.32}, "ions_parts_pm_per_V": {"r33": -1.56, "r13": 0.78, "r23": 0.99, "r51": 0.6, "r42": 0.52}, "refractive_indices_for_light_polarised": {"along a": 2.32, "along b": 2.185, "along c": 2.295}}, "structure": {"cell": {"a": 6.55, "b": 5.872, "c": 5.34}, "sites": [["Mg", "4b", 0.2497, 0.1658, 0], ["Ga", "2a", 0, 0.3377, 0.4949], ["Sb", "2a", 0, 0.6579, 0.9945], ["N", "2a", 0, 0.3436, 0.1298], ["N", "2a", 0, 0.6499, 0.6212], ["N", "4b", 0.2482, 0.1757, 0.6063]], "relaxed_in": "r²SCAN", "starting_structure": "a calculated one from the Alexandria database"}, "ground_state": {"method": "r²SCAN", "program": "dft", "energy_above_hull_meV_per_atom": 3, "magnetic_order": "none"}, "notes_on_the_results": {"notes": ["The electrons' response keeps r²SCAN's own gap, which is about 1.9 eV on its k-mesh, though a mesh can miss the band edges. The cell is clamped, as above its acoustic resonances, so the part that a piezoelectric strain adds is left out.", "The product n³r is largest for about the same light and field as r.", "The ratio of n³r to the clamped permittivity along the field is largest for about the same light and field as r."]}, "run_times": {"this_property": ["r²SCAN DFPT Raman tensors and χ⁽²⁾ with their ground state (16 atoms, 80 k-points, 294-point k-mesh for the density and further k-points of its own for the field's response): 7.4 min on 16 vCPUs (AMD EPYC).", "r²SCAN DFPT Γ-point phonons, permittivity and Born charges with their ground state (16 atoms, 72 k-points, 336-point k-mesh for the density and further k-points of its own for the field's response): 1.8 min on 16 vCPUs (AMD EPYC).", "Together these used 2.5 vCPU-hours."]}}